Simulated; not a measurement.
{"formula": "Zn4P6N12Te", "space_group": "I-43m", "property": "band gap under pressure", "method": {"name": "r²SCAN, from cells of slightly less and more volume with the shape and atoms relaxed, at 0 K", "program": "dft", "known_error": "In our tests of r²SCAN on nine mostly stiff crystals without moments, the gap's dE/d ln V was on average 1.0 eV from the measured one and its dE/dP 7 meV per GPa, though a soft crystal's error per GPa can be many times that."}, "notes": ["The slopes leave out spin–orbit coupling, which can change them.", "The remaining notes are on the crystal's structure and ground state.", "The gap in r²SCAN is typically 20 to 30% too narrow, by our tests.", "With spin–orbit coupling a gap in r²SCAN is usually too narrow, so it needn't be nearer the real one than the gap without."], "caution": "Some of these results are doubtful; see the notes after them.", "structure": {"cell": {"a": 8.3}, "sites": [["Zn", "8c", 0.1804, 0.1804, 0.1804], ["P", "12d", 0.25, 0.5, 0], ["N", "24g", 0.1423, 0.1423, 0.4172], ["Te", "2a", 0, 0, 0]], "relaxed_in": "r²SCAN", "starting_structure": "a guess, made by putting other elements into another crystal's structure, and relaxing or resizing it with learned potentials"}, "values": {"gap_slope_with_pressure_meV_per_GPa": null, "gap_slope_with_log_volume_eV": null, "least_direct_gap_slope_with_log_volume_eV": null, "hydrostatic_bulk_modulus_GPa": 167}, "ground_state": {"method": "r²SCAN", "program": "dft", "energy_above_hull_meV_per_atom": 0, "band_gap_eV": 5.0, "band_gap_with_spin_orbit_eV": 4.87, "magnetic_order": "none"}, "notes_on_the_results": {"notes": ["With 2% less and more volume (steps of 0.02 in ln V), and the shape and atoms relaxed, the pressure changes by +3.48 and −3.21 GPa, which is a bulk modulus of 167 GPa.", "The r²SCAN gap changes by +69 meV when squeezed and by −118 meV when stretched. Those make no single slope. The squeezed side alone gives a dE/d ln V of −3.44 eV and the stretched side −5.91, and neither counts as a result.", "The least direct gap changes by +84 meV when squeezed and by −130 meV when stretched. Those make no single slope. The squeezed side alone gives a dE/d ln V of −4.19 eV and the stretched side −6.48, and neither counts as a result."]}, "run_times": {"this_property": ["r²SCAN relaxation in a fixed cell, 3 runs (23 atoms, 6×6×6 k-mesh): from 12 s (2 steps) to 33 s (4 steps) on 16 vCPUs, summing to 66 s.", "r²SCAN single point with band energies, 3 runs (23 atoms, 32 k-points, bands at 9 k-points): 14 to 15 s each on 4 vCPUs (AMD EPYC), summing to 43 s.", "Together these used 20 vCPU-minutes."]}}